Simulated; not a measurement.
{"formula": "V2CSe2", "space_group": "R-3m", "property": "electric field gradients and quadrupole couplings", "method": {"name": "r²SCAN+rVV10", "program": "dft", "known_error": "In our tests on 74 crystals, none a known magnet or with a U, 83 quadrupole couplings lay typically 10% from the measured ones, but small ones can be far off, and in four salts with nearly degenerate d orbitals Fe's Mössbauer splittings were mostly 1.6 to 3 times too large."}, "notes": ["The gradients are for atoms at rest. Vzz is the tensor's principal value of largest size. A coupling is the size of eQVzz/h, for the isotope's tabulated quadrupole moment Q (Stone, IAEA, INDC(NDS)-0833, 2021).", "The gradients are those of the magnetic state, whose order, uneven filling of the orbitals or slight distortion can give a site a gradient or an asymmetry that the structure's symmetry forbids. Where it makes a site's atoms differ, the largest is given. An NQR line leaves out the hyperfine field of that order, which would split it."], "caution": "Some of these results are doubtful; see the notes after them.", "structure": {"cell": {"a": 3.12, "c": 26.925}, "sites": [["V", "6c", 0, 0, 0.3724], ["C", "3a", 0, 0, 0], ["Se", "6c", 0, 0, 0.2306]], "relaxed_in": "r²SCAN+rVV10", "starting_structure": "a guess, made by putting other elements into a structure that a learned potential had relaxed, and scaling its cell"}, "values": {"sites": {"V": {"Vzz_1e21_V_per_m2": -0.86, "asymmetry": 0.25, "Vzz_axis": "along c", "isotope": "51V", "quadrupole_coupling_size_MHz": 1.08, "highest_NQR_line_MHz": 0.229}, "C": {"Vzz_1e21_V_per_m2": 0.34, "asymmetry": 0.11}, "Se": {"Vzz_1e21_V_per_m2": -14.6, "asymmetry": 0.03}}}, "ground_state": {"method": "r²SCAN+rVV10", "program": "dft", "energy_above_hull_meV_per_atom": 108, "magnetic_order": "antiferromagnetic", "kind_of_order_is_decided_in_this_method": false}, "notes_on_the_results": {"notes": ["By Löwdin's projections, V's d orbitals hold 3.85 electrons, and dxy + dx²−y² − (dxz + dyz)/2 − dz² is −0.02, with z along the axis of Vzz. These counts move charge from anions to cations, so they compare only between sites with like neighbours, and to about 0.03 electron. A positive imbalance makes Vzz more positive, but uneven p orbitals, which aren't counted, often outweigh it.", "At C and Se, a coarser mesh of k-points may change the gradient by up to a quarter, or by 0.04 × 10²¹ V/m² where it is small.", "The remaining notes are on the crystal's structure and ground state.", "The magnetic order is undecided, since the lowest states are too close to rank with confidence. DFT often gives a metal weak moments that the real one lacks, so this one's may not be real."]}, "run_times": {"this_property": ["r²SCAN+rVV10 single point with electric field gradients, 2 runs (10 atoms, spin-polarised): 80 s (1,200 k-points) and 2.7 min (2,880 k-points) on 16 vCPUs (AMD EPYC).", "r²SCAN+rVV10 single point (10 atoms, 784 k-points, spin-polarised): 65 s on 16 vCPUs (AMD EPYC).", "Together these used 82 vCPU-minutes."]}}